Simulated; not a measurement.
{"formula": "Fe2Pd9Sn", "space_group": "P4/mmm", "property": "magnetic ground state among collinear orders", "method": {"name": "r²SCAN", "program": "dft", "known_error": "On metals of V to Ni other than oxides and halides in our tests, it told rightly whether a magnet has a net moment or is an antiferromagnet in 82 of 96, made strong magnets' net moments 14% too large on average, and gave moments to 13 of 22 that have no magnetic order. Its competing phases and elements may have used any of our builds. Put on one zero, their energies agreed within 0.13 meV per atom in nine of ten, but about one magnetic run in fifty ended in another state."}, "notes": ["The moments are spins alone, and a site's is that within a sphere whose radius is about 0.4 of its atom's shortest bond.", "A label such as Pd1 counts that element's sites, in the structure's order.", "The values with spin–orbit coupling rest on a further run, with no atom moved and the spins started along c. All the others leave it out.", "Moments that are too large can reverse the polarisation's sign, as they do in iron.", "r²SCAN puts the magnetic metals Cr, Fe and Co too low in energy beside many of their compounds, so one that has been made can seem unstable, most of all where that element is among its competing phases.", "In our tests r²SCAN made most magnetic metals' net moments too large, a few by over half. A weak moment can be several times too large, and even a large one may not be real."], "caution": "Some of these results are doubtful; see the notes after them.", "structure": {"cell": {"a": 3.922, "c": 11.659}, "sites": [["Fe", "2g", 0, 0, 0.3377], ["Pd", "1c", 0.5, 0.5, 0], ["Pd", "2e", 0, 0.5, 0.5], ["Pd", "2h", 0.5, 0.5, 0.3378], ["Pd", "4i", 0, 0.5, 0.1761], ["Sn", "1a", 0, 0, 0]], "relaxed_in": "r²SCAN", "starting_structure": "a calculated one from the Alexandria database"}, "values": {"magnetic_order": "ferromagnetic", "kind_of_order_is_decided_in_this_method": false, "net_moment_μB_per_formula_unit": 8.98, "magnetisation_T": 0.58, "site_moments_μB": {"Fe": 3.59, "Pd1": 0.08, "Pd2": 0.34, "Pd3": 0.31, "Pd4": 0.2}, "spin_polarisation_at_fermi_level_percent": -25, "with_spin_orbit": {"sizes_of_spin_moments_μB": {"Fe": 3.6, "Pd": {"from": 0.09, "to": 0.35}}, "net_spin_moment_μB_per_formula_unit": 9.1}, "without_it_on_the_same_k_points": {"sizes_of_spin_moments_μB": {"Fe": 3.6, "Pd": {"from": 0.09, "to": 0.35}}, "net_spin_moment_μB_per_formula_unit": 9.13}, "list_of_orders": [{"order": "spins opposed in none of the Fe–Fe pairs at 3.78 Å, none at 3.92 Å and all at 7.87 Å", "energy_meV_per_magnetic_atom": -7.6}, {"order": "parallel spins", "energy_meV_per_magnetic_atom": 0}, {"order": "spins opposed in all of the Fe–Fe pairs at 3.78 Å, none at 3.92 Å and none at 7.87 Å", "energy_meV_per_magnetic_atom": 35}, {"order": "spins opposed in all of the Fe–Fe pairs at 3.78 Å, none at 3.92 Å and all at 7.87 Å", "energy_meV_per_magnetic_atom": 43}]}, "ground_state": {"method": "r²SCAN", "program": "dft", "energy_above_hull_meV_per_atom": 17}, "notes_on_the_results": {"notes": ["By their coarse meshes of k-points, the list's energies can be several meV off.", "The polarisation is averaged over about 0.1 eV, and is negative since it favours the minority spin.", "The magnetic order is undecided, since the lowest states are too close to rank with confidence. One of them has opposed spins and no net moment, and the values are for another.", "This is the lowest state found from 15 collinear starts. The list's distances and energies, per Fe, are from rougher runs with fewer k-points, on the structure relaxed from parallel spins. With the full k-points, and relaxed only where that promised a gain, the best other state lies 1.7 meV per Fe higher. The list leaves out further states, from +44 up."]}}